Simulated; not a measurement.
{"formula": "MgZrAl2", "space_group": "P4/mmm", "property": "electric field gradients and quadrupole couplings", "method": {"name": "r²SCAN", "program": "dft", "known_error": "In our tests on 74 crystals, 83 quadrupole couplings of various elements lay typically 10% from the measured ones, and within 25% four times in five, though small ones can be far off."}, "notes": ["The gradients are for atoms at rest. Vzz is the tensor's principal value of largest size. A coupling is the size of eQVzz/h, for the isotope's tabulated quadrupole moment Q (Stone, IAEA, INDC(NDS)-0833, 2021)."], "caution": "Some of these results are doubtful; see the notes after them.", "values": {"sites": {"Mg": {"Vzz_1e21_V_per_m2": 1.38, "asymmetry": 0.0, "isotope": "25Mg", "quadrupole_coupling_size_MHz": 6.66, "highest_NQR_line_MHz": 2.0}, "Zr": {"Vzz_1e21_V_per_m2": -0.62, "asymmetry": 0.0, "isotope": "91Zr", "quadrupole_coupling_size_MHz": 2.65, "highest_NQR_line_MHz": 0.794}, "Al": {"Vzz_1e21_V_per_m2": 2.47, "asymmetry": 0.65, "Vzz_axis": "at right angles to c", "isotope": "27Al", "quadrupole_coupling_size_MHz": 8.75, "highest_NQR_line_MHz": 2.46}}}, "structure": {"cell": {"a": 4.223, "c": 4.105}, "sites": [["Mg", "1a", 0, 0, 0], ["Zr", "1c", 0.5, 0.5, 0], ["Al", "2e", 0, 0.5, 0.5]], "relaxed_in": "r²SCAN", "starting_structure": "a calculated one, made by putting other elements into a structure from the Materials Project or the Crystallography Open Database and relaxing it with the learned potential PET-OMat"}, "ground_state": {"method": "r²SCAN", "program": "dft", "energy_above_hull_meV_per_atom": 53, "magnetic_order": "none"}, "notes_on_the_results": {"notes": ["By Löwdin's projections, Al's p orbital along the axis of Vzz holds 0.77 electrons, and the two across it 0.90 each on average. These counts move charge from anions to cations, so they compare only between sites with like neighbours, and to about 0.03 electron. In our tests an imbalance of under 0.2 electron followed the gradient poorly.", "At Mg and Zr, a coarser mesh of k-points may change the gradient by up to a quarter, or by 0.04 × 10²¹ V/m² where it is small."]}, "run_times": {"this_property": ["r²SCAN single point with electric field gradients (4 atoms, 13,718 k-points): 10 s on 16 vCPUs (AMD EPYC).", "r²SCAN single point with electric field gradients (4 atoms, 5,200 k-points): 18 s on 4 vCPUs (AMD EPYC).", "r²SCAN single point (4 atoms, 2,816 k-points): 11 s on 4 vCPUs (AMD EPYC).", "Together these used 4.6 vCPU-minutes."]}}